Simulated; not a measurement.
{"formula": "Pd5ZnIn4", "space_group": "P4/mmm", "property": "Bader charges", "method": {"name": "r²SCAN, with Bader's analysis of the density", "program": "our DFT code", "known_error": "In our tests on over 100 crystals, our DFT code's and VASP's mean charges of an element differed by 0.01 e in the median, and by about 0.3 e at most, in perchlorates, where our DFT code's match a calculation with all the electrons."}, "notes": ["Sites are numbered by element in the order of the structure's list, and are given only where an element's atoms differ by 0.05 e or more.", "A Bader charge is not an oxidation state: in a salt it's usually smaller, and in an alloy it also counts how the atoms share the space.", "Our own script averages the atoms' charges, and gives any maximum of the density on a bond between two like atoms of a non-metal or metalloid to those atoms.", "Electrons between the atoms, as in an electride, count as an atom's unless the density has a maximum there."], "values": {"mean_charges_e": {"Pd": -0.59, "Zn": 0.46, "In": 0.62}, "charges_of_unlike_sites_e": {"Pd1": -0.62, "Pd2": -0.62, "Pd3": -0.55}, "mean_basin_volumes_Å3": {"Pd": 18.2, "Zn": 12.0, "In": 16.1}}, "structure": {"cell": {"a": 3.199, "c": 16.347}, "sites": [["Pd", "1a", 0, 0, 0], ["Pd", "2g", 0, 0, 0.2072], ["Pd", "2g", 0, 0, 0.4119], ["Zn", "1d", 0.5, 0.5, 0.5], ["In", "2h", 0.5, 0.5, 0.1035], ["In", "2h", 0.5, 0.5, 0.3103]], "relaxed_in": "r²SCAN", "starting_structure": "a calculated one from the Alexandria database"}, "ground_state": {"method": "r²SCAN", "program": "our DFT code", "energy_above_hull_meV_per_atom": 21, "magnetic_order": "none"}, "run_times": {"this_property": ["Our DFT code, r²SCAN single point with Bader charges (10 atoms, 484 k-points): 27 s on 4 vCPUs (AMD EPYC)."]}}